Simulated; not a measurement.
{"formula": "Bi2Sn3Te2S4", "space_group": "R-3m", "property": "relaxed structure and formation energy", "method": {"name": "r²SCAN+rVV10", "program": "dft", "known_error": "On layered crystals in our tests, it missed measured formation enthalpies by 0.08 eV per atom and volumes by 1.9% on average. Its competing phases and elements may have used one too. Put on one zero, their energies agreed within 0.13 meV per atom in nine of ten, but about one magnetic run in fifty ended in another state."}, "notes": ["The hull is built from a list of measured and predicted phases of these elements, in the same method. Most of those were relaxed by a learned potential and then loosely by DFT, which in a few left the potential's cell as it was.", "Without spin–orbit coupling, which lowers free atoms of Tl, Pb, Bi and Po, the cohesive energy is too high.", "A label such as Sn1 counts that element's sites, in the structure's order.", "Our list of phases has no other structure of this formula, so none was compared.", "Without spin–orbit coupling, the gap in r²SCAN+rVV10 of a compound of Pb, Bi or Po can be far wider than the real one, as it is in PbTe and Bi₂Te₃."], "caution": "Some of these results are doubtful; see the notes after them.", "structure": {"cell": {"a": 4.175, "c": 60.435}, "sites": [["Bi", "6c", 0, 0, 0.4437], ["Sn", "3a", 0, 0, 0], ["Sn", "6c", 0, 0, 0.2792], ["Te", "6c", 0, 0, 0.193], ["S", "6c", 0, 0, 0.0806], ["S", "6c", 0, 0, 0.3603]], "relaxed_in": "r²SCAN+rVV10", "before_relaxation": {"source": "a calculated one, made by putting other elements into a structure from the Materials Project or the Crystallography Open Database and relaxing it with the learned potential PET-OMat", "space_group": "R-3m", "cell": {"a": 4.214, "c": 63.85}, "sites": [["Bi", "6c", 0, 0, 0.4388], ["Sn", "3a", 0, 0, 0], ["Sn", "6c", 0, 0, 0.2815], ["Te", "6c", 0, 0, 0.1996], ["S", "6c", 0, 0, 0.0771], ["S", "6c", 0, 0, 0.359]]}}, "values": {"formation_energy_eV_per_atom": -0.384, "energy_above_hull_meV_per_atom": 55, "cohesive_energy_eV_per_atom": 3.37, "band_gap_eV": 0.09, "gap_is_direct": true, "least_direct_gap_eV": 0.09, "density_g_per_cm3": 6.32, "volume_Å3_per_atom": 27.65, "magnetic_order": "none", "formation_energy_with_spin_orbit_eV_per_atom": -0.339, "band_gap_with_spin_orbit_eV": 0.0, "states_at_fermi_level_with_spin_orbit_per_eV_per_atom": null, "dimensions_of_bonding": 2, "is_polar": false, "nearest_neighbours_Å": {"Sn–S": 2.89, "Bi–S": 3.01, "Bi–Te": 3.01}, "neighbours": {"Bi": "3 S at 3.01 Å and 3 Te at 3.01 Å", "Sn1": "6 S at 2.91 Å [SnS₆ octahedron]", "Sn2": "6 S (3 at 2.89 and 3 at 2.91 Å) [SnS₆ octahedron]", "Te": "3 Bi at 3.01 Å", "S1": "3 Sn at 2.89 Å and 3 Bi at 3.01 Å", "S2": "6 Sn at 2.91 Å"}, "lowest_mixture_of_other_formulas": [{"formula": "SnS", "space_group": "Pnma", "share_of_atoms": 0.545, "formation_energy_eV_per_atom": -0.522, "structure_is_from": "the Materials Project"}, {"formula": "Bi2Te2S", "space_group": "R-3m", "share_of_atoms": 0.455, "formation_energy_eV_per_atom": -0.339, "structure_is_from": "the Materials Project"}], "energy_above_that_mixture_meV_per_atom": 55}, "notes_on_the_results": {"notes": ["DFT reaches this structure both by itself and after a learned potential has taken the relaxation's first steps. No distortion of lower symmetry was looked for, except any that an order of spins or orbitals brings, so the crystal may be unstable against one.", "The values with spin–orbit coupling rest on a further run, with no atom moved. All the others leave it out. In our tests on four compounds of Pb, formation energies lay 0.12 eV per atom below measured enthalpies on average without the coupling, and 0.03 below with it. Its states at the Fermi level have no value with spin–orbit coupling, since the mesh of k-points doesn't resolve so few.", "With a gap as narrow as this crystal's, r²SCAN+rVV10 can put the wrong valley lowest, as it does in Ge.", "Through its 3 Te and 3 S, Bi shares edges with 6 Bi and 3 Sn, and corners with 3 Sn. Through its 6 S, Sn1 shares edges with 12 Sn, and corners with 6 Sn (Sn–S–Sn 180°). Through its 6 S, Sn2 shares edges with 3 Bi and 9 Sn, and corners with 3 Bi and 3 Sn (Sn–S–Sn 180°).", "The strongest bonds, judged by their lengths, form layers, and the shortest contact between those is Te–Te at 3.99 Å.", "The formation energy is relative to rhombohedral Bi, grey Sn, trigonal Te and orthorhombic S₈.", "No moments survive from a start with parallel spins.", "The band gap is direct, at the zone-boundary point k = (0, 0, 1.5). Here k is in the reciprocal axes of the conventional cell.", "With spin–orbit coupling any gap is at most 0.04 eV."]}, "run_times": {"relaxation_and_ground_state": ["r²SCAN+rVV10 single point, 3 runs (11 atoms, 49 k-points): from 7 s to 42 s (spin-polarised) on 4 vCPUs, summing to 62 s.", "r²SCAN+rVV10 relaxation, 4 runs (11 atoms): from 9 s (49 k-points, 6 steps) to 26 s (169 k-points, 6 steps) on 4 vCPUs, summing to 62 s.", "r²SCAN+rVV10 single point with band energies, 3 runs (11 atoms, 100 k-points): from 15 s (bands at 24 k-points) to 17 s (bands at 3 k-points) on 4 vCPUs (Intel Xeon), summing to 49 s.", "r²SCAN+rVV10+SOC single point with band energies (11 atoms, 49 k-points, bands at 8 k-points): 19 s on 4 vCPUs (Intel Xeon 6975P-C).", "r²SCAN+rVV10+SOC single point with density of states (11 atoms, 100 k-points, 800-point k-mesh for the density of states): 1.8 min on 16 vCPUs (AMD EPYC).", "Together these used 42 vCPU-minutes."]}}